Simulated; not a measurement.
{"step": "cyclo[CCCCHCHCH]* → CCHCHCHCC*", "face": "Mo(321)", "about": "Part of a network of reactions for the thermal atomic layer deposition of Mo on itself. The slab was cut from the crystal at rev-vdW-DF2's lattice (a = 3.149 Å), and is 8.2 Å thick, with its lowest 45% of atoms held. It has narrow (110) terraces, between close-packed steps. In rev-vdW-DF2's tests of this slab with Cl, CO and an adatom, a finer k-mesh than the energies' moved an energy of adsorption by up to 0.02 eV (0.9%), a wider cell (where the site was the same) by 0.010 eV (0.5%), and more held layers by 0.007 eV (0.4%), where the percentages are of those energies' mean size.", "method": "Plane-wave PAW DFT in our DFT code. rev-vdW-DF2 made the structures and vibrations, from starts that learned potentials proposed, and r²SCAN+rVV10, optB88-vdW and RPBE are single points on those structures. optB88-vdW is close kin to rev-vdW-DF2, so their agreement shows little, and RPBE has no dispersion, so it binds large fragments too weakly. A star marks what is adsorbed. Each fragment is alone in its cell on a clean face, where a film that grows is crowded and rough. Energies are electronic, with no zero-point energy unless they say so. The slab is Mo66, with its lowest 30 atoms held, in a cell of 1.11 nm² by 25 Å, with a dipole correction. Its k-mesh is 2×2 shifted for structures and 3×3 for energies, which are extrapolated from a Gaussian smearing of 0.2 eV. Each energy had a search for lower electronic states. rev-vdW-DF2's also tested for a magnet, and the other methods have spin only where it found one. Wavenumbers are with the slab held still, so by the reduced mass the stretch of a bond to one of its atoms is too low, by up to about half where that atom is much the lighter. Reactants and products are each at their lowest found, and apart, from runs that aren't among those timed here. Atoms count as bonded within 1.22 times the sum of their covalent radii plus 0.1 Å, and hollows of different stacking aren't told apart.", "search": "The learned potential PET-MAD began 18 scans and 40 guesses with the bonds half made, and refined the lowest, which it also tried at 24 other places. Another learned potential climbed from 32 copies of the lowest tops. DFT tried 2 of the lowest paths, and a lower one may exist. Moves between sites and conformers are taken to be faster than the step. One calculator jumped between all these structures, which is the likely cause of any warning on its trajectory's energy.", "known_errors": ["Against 15 barriers of small molecules on Ru, Rh, Ir and NiAl, derived from measurements (three are those of functionals that match molecular beams, one of them RPBE), the mean absolute error was 0.41 eV (46% of the mean size) in rev-vdW-DF2, 0.50 (55%) in r²SCAN+rVV10, 0.35 (39%) in optB88-vdW and 0.16 (18%) in RPBE. On average rev-vdW-DF2 put the 7 from the gas 0.56 eV (77%) too low, the 5 splittings on the surface 0.29 eV (31%) too low and the 3 recombinations 0.28 eV (22%) too high. In rev-vdW-DF2, 29 differences between them of over 0.2 eV (0.87 on average) were 58% off, and 86% had the right sign. So rev-vdW-DF2 missed our pass mark (0.2 eV and 25%, with differences under 50% off and 85% right in sign). RPBE met it. Trends between faces are barely tested. No measured case had a halogen, a precursor or a large ligand, or was on Mo or a silicide.", "A random 162 steps were searched again on PET-MAD alone, about three times as hard and from another seed. In rev-vdW-DF2 its top was over 0.1 eV lower (about 14% of a typical barrier) in 24, and that much higher in 11. Only 10 of the lower ones were converged saddles that lead to the products, and those were at most 0.5 eV lower.", "As a test of the program alone, VASP made r²SCAN+rVV10 single points on the same structures for 1099 steps of smaller fragments without spin. Its barriers differed from our DFT code's by a mean 0.004 eV (0.6% of their mean size), and by at most 0.03."], "outcome": "The top is a saddle that was converged on DFT's forces, with a negative curvature along its mode. DFT relaxations from its two sides gave the structures before and after it. Those could stop at 0.05 eV/Å, so either may be a shelf and no true minimum.", "top_above_the_reactants_eV": {"rev-vdW-DF2": 0.5, "r²SCAN+rVV10": 0.52, "optB88-vdW": 0.53, "RPBE": 0.54, "range": "0.04 eV, 8% of their mean size (0.03 eV without RPBE)"}, "reaction_energy_eV": {"rev-vdW-DF2": -0.93, "r²SCAN+rVV10": -1.01, "optB88-vdW": -0.93, "RPBE": -0.9, "range": "0.11 eV, 12% of their mean size (0.08 eV without RPBE)", "signs": "agree"}, "rates": {"about": "By transition-state theory, at kT/h over the highest in free energy of the top and the two sides, with no tunnelling, diffusion or count of equivalent paths. Where two fragments meet, a constant is per site, and is to be multiplied by both coverages. The adsorbate's atoms vibrate harmonically on a rigid slab, with imaginary modes and those under 50 cm⁻¹ raised to that, which understates the entropy of what is loosely bound.", "°C": [200, 300, 400], "forward": {"rev-vdW-DF2_zero_point_change_to_the_top_eV": -0.05, "rev-vdW-DF2_prefactor_over_the_top_at_300_°C_per_s": "6.3e+12", "log10_rate_constant_per_s": {"rev-vdW-DF2": [7.9, 8.8, 9.4], "r²SCAN+rVV10": [7.8, 8.7, 9.3], "optB88-vdW": [7.6, 8.5, 9.2], "RPBE": [7.5, 8.5, 9.2], "range": [0.4, 0.3, 0.2], "range_without_RPBE": [0.3, 0.3, 0.2]}}, "backward": {"rev-vdW-DF2_zero_point_change_to_the_top_eV": -0.04, "rev-vdW-DF2_prefactor_over_the_top_at_300_°C_per_s": "8.8e+12", "log10_rate_constant_per_s": {"rev-vdW-DF2": [-2.0, 0.6, 2.5], "r²SCAN+rVV10": [-2.9, -0.1, 1.9], "optB88-vdW": [-2.3, 0.4, 2.3], "RPBE": [-2.1, 0.6, 2.4], "range": [0.9, 0.7, 0.6], "range_without_RPBE": [0.9, 0.7, 0.6]}}}, "in_rev-vdW-DF2": {"apart": {"cyclo[CCCCHCHCH]*": "C to 3 Mo (×2); C to 1 Mo (×2); C to 2 Mo; C to 4 Mo", "CCHCHCHCC*": "C to 3 Mo; C to 4 Mo (×2); C to 1 Mo (×2); C to 2 Mo"}, "along_the_path": {"before": {"eV_against_the_top_on_the_structures_mesh": -0.52, "parting_C1–C2_Å": 1.43, "bonded": "C to 3 Mo (×2); C to 1 Mo (×2); C to 2 Mo; C to 4 Mo"}, "top": {"eV_against_the_top_on_the_structures_mesh": 0.0, "parting_C1–C2_Å": 2.07, "bonded": "C to 3 Mo; C to 4 Mo (×2); C to 1 Mo (×3)"}, "after": {"eV_against_the_top_on_the_structures_mesh": -0.02, "parting_C1–C2_Å": 2.32, "bonded": "C to 3 Mo; C to 4 Mo (×2); C to 1 Mo (×3)"}}, "at_the_top": {"bonds_to_the_slab_Å": {"C1–Mo(s)": [2.02, 2.08, 2.16], "C2–Mo(s)": [2.11, 2.25, 2.27, 2.46], "C3–Mo(s)": [2.22], "C5–Mo(s)": [2.6], "C7–Mo(s)": [2.22], "C9–Mo(s)": [2.31, 2.36, 2.44, 2.45]}, "own_bonds_Å": {"C2–C3": 1.46, "C3–H4": 1.1, "C3–C5": 1.45, "C5–H6": 1.09, "C5–C7": 1.44, "C7–H8": 1.09, "C1–C9": 1.42, "C7–C9": 1.46}, "bader_charge_e": -2.32, "bader_charges_e": {"C1": -0.76, "C2": -0.73, "C3": -0.17, "H4": 0.04, "C5": -0.13, "H6": 0.04, "C7": -0.17, "H8": 0.04, "C9": -0.47}, "work_function_eV": {"clean": 4.45, "with_it": 4.12}, "d_band_centre_of_the_bonded_atoms_when_clean_eV": -0.2, "largest_move_of_a_slab_atom_Å": 0.18, "wavenumbers_cm-1": "135i 160 200 273 288 333 391 408 453 522 534 610 659 699 811 862 908 972 1063 1152 1226 1268 1311 1371 3009 3036 3061", "structure_Å": "C1 0.00 0.00 0.23; C2 -2.03 0.37 0.27; C3 -2.26 -0.22 1.58; H4 -2.91 0.31 2.29; C5 -1.60 -1.40 2.09; H6 -2.01 -1.79 3.03; C7 -0.36 -1.97 1.65; H8 0.21 -2.62 2.33; C9 0.25 -1.37 0.47; Mo(s) -1.10 -0.77 -1.46; Mo(s) -0.24 1.82 -0.60; Mo(s) 1.86 -0.19 -0.70; Mo(s) -3.11 1.15 -1.37; Mo(s) -3.24 -1.53 0.07; Mo(s) -1.22 -3.29 0.09; Mo(s) 0.92 -2.61 -1.43"}}, "run_times": ["a search for a fragment's poses with the learned potential PET-MAD (75 atoms): 905 s on 16 vCPUs (Intel Xeon).", "a search for a step's saddles with the learned potential PET-MAD (75 atoms): 391 s on 16 vCPUs (AMD EPYC).", "rev-vdW-DF2 search for a saddle and its ends in our DFT code, with the learned potential PET-MAD choosing the steps (75 atoms): 484 s on 16 vCPUs (AMD EPYC).", "rev-vdW-DF2 relaxation of a slab in our DFT code (66 atoms): 29 s on 16 vCPUs (AMD EPYC).", "rev-vdW-DF2 single point on a slab in our DFT code, with a search for lower electronic states, 3 runs (66 to 75 atoms): 16 to 440 s each on 16 vCPUs (AMD EPYC).", "r²SCAN+rVV10 single point on a slab in our DFT code, with a search for lower electronic states, 2 runs (66 to 75 atoms): 117 to 177 s each on 16 vCPUs (AMD EPYC).", "optB88-vdW single point on a slab in our DFT code, with a search for lower electronic states, 2 runs (66 to 75 atoms): 36 to 53 s each on 16 vCPUs (AMD EPYC).", "RPBE single point on a slab in our DFT code, with a search for lower electronic states, 2 runs (66 to 75 atoms): 34 to 75 s each on 16 vCPUs (AMD EPYC, Intel Xeon).", "searches for saddles and their ends with a learned potential, and not DFT (75 atoms): 36 s on one shared H100.", "rev-vdW-DF2 force constants of an adsorbate by finite differences in our DFT code, 2 runs (75 atoms): 541 to 809 s each on 16 vCPUs (AMD EPYC, Intel Xeon)."]}